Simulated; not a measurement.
{"formula": "CrMn5Fe2", "space_group": "I4/mmm", "property": "magnetic moments under pressure", "method": {"name": "r²SCAN, from cells of slightly less and more volume with the shape and atoms relaxed, at 0 K", "program": "dft", "known_error": "In our tests of r²SCAN on three strongly magnetic metals, the net moment's fall with pressure was within 12% of the measured one in two of them, but three times too small in YFe₂, and in 29 crystals whose d ln m/d ln V was 1 or more, another meta-GGA found no magnetic order in half, and typically differed by a factor of two in the rest."}, "notes": ["r²SCAN can give V, Cr or Mn moments that are too large, or that the real metal lacks, and may then make it far too soft. In one test, on ten metals in which a third or more of the atoms were of those elements and had at least 1 μB, three bulk moduli were 24 to 43% below the measured ones, and the rest within 18%.", "The remaining notes are on the crystal's structure and ground state.", "r²SCAN puts the magnetic metals Cr, Fe and Co too low in energy beside many of their compounds, so one that has been made can seem unstable, most of all where that element is among its competing phases.", "r²SCAN can give a metal moments that are too large, or that the real one lacks, and can choose the wrong order.", "r²SCAN's large moments on Mn made several metals' volumes over 5% too large in our tests."], "values": {"log_moment_slope_with_log_volume": 0.68, "hydrostatic_bulk_modulus_GPa": 109}, "structure": {"cell": {"a": 5.502, "c": 6.993}, "sites": [["Cr", "2a", 0, 0, 0], ["Mn", "2b", 0, 0, 0.5], ["Mn", "8f", 0.25, 0.25, 0.25], ["Fe", "4c", 0, 0.5, 0]], "relaxed_in": "r²SCAN", "starting_structure": "a calculated one from the Alexandria database"}, "ground_state": {"method": "r²SCAN", "program": "dft", "energy_above_hull_meV_per_atom": 39, "magnetic_order": "ferrimagnetic"}, "notes_on_the_results": {"notes": ["With 2% less and more volume (steps of 0.02 in ln V), and the shape and atoms relaxed, in the same magnetic order, the pressure changes by +2.31 and −2.07 GPa, which is a bulk modulus of 109 GPa. Each 1% of volume changes a by 0.28% and c by 0.43%.", "The integral of the spin density's size, which is 3.33 μB per atom, changes by −1.37% when squeezed and by +1.36% when stretched, so d ln m/d ln V is 0.68. The net moment changes by −0.038 and +0.053 μB per formula unit."]}, "run_times": {"this_property": ["r²SCAN relaxation in a fixed cell, 5 runs (8 atoms, 10×10×10 k-mesh, spin-polarised, 1 step): 14 to 30 s each on 16 vCPUs (Intel Xeon), summing to 1.8 min."]}}